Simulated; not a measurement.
{"film": "amorphous Si₃N₄", "guest": "Cd", "charge": "0", "method": "Plane-wave PAW DFT in our DFT code, at Γ, in fixed periodic cells with one added atom of the guest. Many starts were proposed by a learned potential, and r²SCAN found every structure here, with a cutoff of 330 eV, coarse grids and a held total spin. Energies are single points at those structures, with a free spin and the program's search for lower electronic states, in r²SCAN, r²SCAN+rVV10 and PBEsol at 570 eV, and in HSE06 and DD-PBE0 at 510 eV. (The cutoffs are smooth, and the program's warnings quote their upper ends, 10% higher.) Another method may prefer another site, spin or path than r²SCAN's. DD-PBE0 is PBE0 with 1/ε∞ of exact exchange, here 0.24. A full shell with a wide gap was tested for a magnetic state only in r²SCAN. There is no spin–orbit coupling, and no thermal or zero-point term. A cell's highest filled and lowest empty Kohn–Sham levels are given where they lie at the guest, shifted for its images, which can put them outside the gap.", "cells": "The film is modelled by 6 periodic cells, with no surface, which were chosen from 32 for a low energy, a wide gap and few dangling bonds. First learned NEP potentials quenched them from the melt at a median rate of about 20 K/ps and a chosen density, with springs against gas molecules, and the learned PET-MAD-S 1.6 annealed those. r²SCAN, in an earlier build of our DFT code, then aged each by keeping whichever of over 100 local disturbances lowered it, and r²SCAN+rVV10 relaxed it to zero stress. This record uses 4 of them.", "check_against_measurements": "This film and charge haven't been checked. In the method's main check, which it missed, singly charged ions' barriers in SiO₂ and As₂Se₃ were about a quarter too low. Six looser comparisons were from 56% too low to 31% too high, and four disputed or doubtful measurements were missed by factors of 2 to 9.", "known_errors": "Cells' barriers scatter by a median 21% of their mean. A missed chain leaves a barrier too high, and a missed site too low. Searched twice as hard from another seed, 11 barriers under 2.8 eV moved by a mean of 7% (37% at worst). Higher ones are usually too high: 11 moved by a mean of 12% (39% at worst), mostly downwards. The RPA, at r²SCAN's structures, differed from 113 full shells' barriers by a mean of 4%, and VASP's r²SCAN from 14 barriers by 1%. In cells four times as large, 9 barriers at charge +1 moved by a mean of 1.4%, and 3 other saddles weren't found again. Real films have rarer and deeper traps, and other defects, than a few small cells do.", "film_alone": {"atoms_in_a_cell": {"N": 64, "Si": 48}, "density_g_per_cm3": 3.08, "r²SCAN_permittivity_at_Γ_as_a_median_of_three_cells": {"static": 8.44, "optical": 4.11}, "gap_at_Γ_eV": {"r²SCAN": 3.44, "r²SCAN+rVV10": 3.4, "PBEsol": 2.91, "HSE06": 4.31, "DD-PBE0": 4.98}, "flaws_summed_over_these_cells": {"N with 4 bonds": 14, "N with 2 bonds": 8, "Si with 5 bonds": 6}}, "definitions": "A cell's barrier is the highest top on the lowest chain of hops found that takes the guest from its lowest site to a site at least 10 Å away, and counts from the lowest site. The search, in r²SCAN, pulled the guest from the low sites in many directions, ran elastic bands between some of them, converged the saddles that mattered, and relaxed to both sides of each. The other methods were run only at the first site and r²SCAN's one or two highest tops, so they can miss their own highest. It's that atom's own barrier, with no field and no other defect. The charge is the whole cell's, and the barrier has no correction for its images. The film's strain energy is that of its atoms as they stand, with the guest taken away, over the untouched film. Its lasting change compares the last site with the first, each emptied and relaxed. Two of the film's atoms count as bonded up to 0.33 Å over their covalent radii's sum, unless both are Si, Ge, B or P and they share two or more N, O or C neighbours. A bond is listed as broken or made only if their distance also changes by over 0.5 Å, and a metal's contacts with metals, Si or Ge aren't listed.", "this_charge's_mean_energy_over_the_stablest_at_mid-gap_eV": {"r²SCAN": 0.0, "HSE06": 0.0}, "mean_barrier_eV": {"r²SCAN": 5.04, "r²SCAN+rVV10": 5.04, "PBEsol": 4.59, "HSE06": 4.98, "DD-PBE0": 4.98}, "methods_spread_percent_of_r²SCAN's": 9, "methods_agree_on_the_cells'_order": true, "rates": {"about": "log₁₀ of the rate a second of such a move, from each method's mean barrier, with an assumed prefactor of 10¹³ a second, no field, and the film and the charge unchanged. An error of 0.2 eV is 1.5 powers of ten at 400 °C.", "100 °C": {"r²SCAN": -55.1, "r²SCAN+rVV10": -55.1, "PBEsol": -49.0, "HSE06": -54.3, "DD-PBE0": -54.3, "r²SCAN's_slowest_and_fastest_cells": [-60.9, -48.3]}, "400 °C": {"r²SCAN": -24.7, "r²SCAN+rVV10": -24.7, "PBEsol": -21.4, "HSE06": -24.3, "DD-PBE0": -24.3, "r²SCAN's_slowest_and_fastest_cells": [-27.9, -21.0]}}, "by_cell": {"cell 1": {"search": "13 paths that a learned potential proposed, 335 pulls (87 of them drawing together atoms of the film that had lost a bond) and 9 bands met 93 sites and 50 converged saddles, in 11,734 force calls, of which the last 7,295 gained little or nothing.", "barrier_eV": {"r²SCAN": 4.84, "r²SCAN+rVV10": 4.84, "PBEsol": 4.3, "HSE06": 4.72, "DD-PBE0": 4.73}, "r²SCAN": {"lowest_site": {"film's_bonds_changed": {"broken": {"Si–N": 1}}, "neighbours_Å": "N 2.41, N 2.43, Si 2.46, N 2.68", "guest's_Bader_charge_e": 0.71, "cell's_moment_μB": 0, "lowest_empty_level": {"over_the_film's_valence_edge_eV": 3.35, "share_on_the_guest": 0.27}, "film's_strain_energy_eV": 2.46, "atoms_within_3.6_Å_of_the_guest_xyz": "N 1.39 1.67 -1.04; N 1.97 -1.33 0.51; Si -2.23 1.03 0.10; N 0.35 2.21 1.47; N 0.65 -0.25 2.78; Si 1.10 -1.75 2.05; N -0.39 -2.46 1.56; N -1.74 2.14 -1.12; N -1.85 -2.27 -1.02; N -0.58 0.67 -3.01; Si 1.02 1.25 -2.74; Si 1.08 3.01 0.10; Si 1.38 1.31 2.59; Si -0.70 -3.17 0.01; Si 2.25 -2.52 -0.79; N -3.55 -0.08 -0.46"}, "highest_top": {"distance_from_the_lowest_site_Å": 10.6, "film's_bonds_changed_since_then": {"broken": {"Si–N": 2}, "made": {"Si–N": 1}}, "neighbours_Å": "N 2.28, N 2.31, Si 2.45, N 2.57, Si 2.62", "guest's_Bader_charge_e": 0.73, "cell's_moment_μB": 0, "highest_filled_level": {"over_the_film's_valence_edge_eV": 1.06, "share_on_the_guest": 0.17}, "lowest_empty_level": {"over_the_film's_valence_edge_eV": 2.92, "share_on_the_guest": 0.34}, "film's_strain_energy_eV": 5.36, "atoms_within_3.6_Å_of_the_guest_xyz": "N -1.47 -1.45 0.96; N -0.36 0.66 -2.19; Si -0.64 1.80 1.54; N 1.67 1.90 0.44; Si 1.48 1.82 -1.16; N 1.91 -0.45 1.99; Si -2.17 -1.85 -0.61; Si -2.65 -0.13 1.22; N -1.00 -2.20 -1.83; N -3.01 -0.30 -0.52; Si -0.31 -0.96 -2.91; Si 2.67 1.05 1.47; N 2.64 0.70 -1.76; N -2.10 1.18 2.21; Si -0.71 -2.28 2.26; Si 2.33 -2.03 1.39; N 0.82 -2.93 1.67; N -0.77 3.41 0.76; N 3.12 -1.77 -0.17"}, "hops": [{"top_eV": 3.1, "neighbours_at_the_top_Å": "N 2.43, N 2.53, N 2.62, Si 2.75", "next_site_eV": 2.78, "neighbours_there_Å": "N 2.27, N 2.34, N 2.55, N 2.67, N 2.69", "guest_moves_Å": 0.4, "film's_largest_move_Å": 1.1}, {"top_eV": 3.93, "neighbours_at_the_top_Å": "N 2.10, N 2.13, N 2.31, N 2.61, N 2.68", "next_site_eV": 2.94, "neighbours_there_Å": "N 2.16, N 2.17, N 2.21, Si 2.43", "guest_moves_Å": 4.4, "film's_largest_move_Å": 0.7}, {"top_eV": 4.14, "neighbours_at_the_top_Å": "N 2.08, Si 2.28, Si 3.06", "next_site_eV": 1.94, "neighbours_there_Å": "N 2.17, N 2.21, N 2.37, Si 2.59, N 2.60", "guest_moves_Å": 3.3, "film's_largest_move_Å": 1.5, "lesser_sites_passed": 2}, {"top_eV": 3.5, "neighbours_at_the_top_Å": "N 2.21, N 2.32, N 2.45, Si 2.55, Si 2.66, N 2.67", "next_site_eV": 2.94, "neighbours_there_Å": "N 2.22, Si 2.39, N 2.40, N 2.54, N 2.71", "guest_moves_Å": 1.7, "film's_largest_move_Å": 0.9}, {"top_eV": 4.84, "neighbours_at_the_top_Å": "N 2.28, N 2.31, Si 2.45, N 2.57, Si 2.62", "next_site_eV": 3.13, "neighbours_there_Å": "N 2.14, Si 2.42, N 2.65, Si 2.98", "guest_moves_Å": 2.7, "film's_largest_move_Å": 1.7, "lesser_sites_passed": 1}], "film's_bonds_changed_at_the_end": {"broken": {"Si–N": 3}, "made": {"Si–N": 5}}, "lasting_change_in_the_film_eV": 2.94}}, "cell 2": {"search": "8 paths that a learned potential proposed, 967 pulls (253 of them drawing together atoms of the film that had lost a bond) and 24 bands met 195 sites and 48 converged saddles, in 26,766 force calls, of which the last 7,303 gained little or nothing.", "barrier_eV": {"r²SCAN+rVV10": 4.52, "PBEsol": 3.91, "HSE06": 4.49, "DD-PBE0": 4.49}, "r²SCAN": {"lowest_site": {"film's_bonds_changed": {"broken": {"Si–N": 6}, "made": {"Si–N": 4, "Si–Si": 1}}, "neighbours_Å": "N 2.12, N 2.21, N 2.42, N 2.62", "cell's_moment_μB": 0, "film's_strain_energy_eV": 5.49, "atoms_within_3.6_Å_of_the_guest_xyz": "N -1.04 1.51 1.07; N 0.73 -1.88 -0.90; N -2.14 -0.90 0.68; N 2.08 1.57 -0.35; N 0.95 0.33 -2.60; Si -2.56 0.72 0.99; N 0.21 -1.69 2.27; Si 1.68 -1.18 -2.07; Si -0.53 -3.02 -0.57; Si -1.34 -2.48 1.50; Si 3.29 0.22 -0.02; Si 2.03 1.63 -2.14; Si 1.84 -2.26 1.73; N -0.84 2.89 -1.70; N 3.13 -1.26 0.95; N -2.05 -2.57 -1.36"}, "highest_top": {"distance_from_the_lowest_site_Å": 2.2, "film's_bonds_changed_since_then": {"broken": {"Si–N": 5, "Si–Si": 1}, "made": {"Si–N": 6, "Si–Si": 1}}, "neighbours_Å": "N 2.08, N 2.13, N 2.33, N 2.35, N 2.70, N 2.70", "guest's_Bader_charge_e": 1.06, "cell's_moment_μB": 0, "film's_strain_energy_eV": 5.75, "atoms_within_3.6_Å_of_the_guest_xyz": "N 1.65 0.34 1.22; N -1.70 -1.29 -0.06; N -1.14 0.80 -1.88; N -1.35 0.78 1.76; Si -1.50 -0.96 -1.76; Si 2.45 0.52 -0.40; Si 0.39 1.07 2.32; N 0.01 -1.75 -2.05; N 1.60 1.89 -1.08; Si -2.48 -0.43 1.25; N 2.36 -0.61 -1.74; Si 0.46 1.76 -2.37; Si -1.47 -2.70 0.97; Si 1.16 -0.85 -3.01; N 0.08 -3.33 0.32; Si 0.73 -3.15 -1.25"}, "hops": [{"top_eV": 1.49, "neighbours_at_the_top_Å": "N 2.10, N 2.27, N 2.32, N 2.58, N 2.60", "next_site_eV": 0.29, "neighbours_there_Å": "N 2.09, N 2.31, N 2.35, N 2.37, N 2.45, N 2.72", "guest_moves_Å": 1.0, "film's_largest_move_Å": 1.5, "lesser_sites_passed": 3}, {"neighbours_at_the_top_Å": "N 2.08, N 2.13, N 2.33, N 2.35, N 2.70, N 2.70", "next_site_eV": 1.72, "neighbours_there_Å": "N 2.10, N 2.16, N 2.24, N 2.63", "guest_moves_Å": 4.0, "film's_largest_move_Å": 1.3, "lesser_sites_passed": 3}, {"top_eV": 3.1, "neighbours_at_the_top_Å": "N 2.12, N 2.13, N 2.19, N 2.64", "next_site_eV": 0.83, "neighbours_there_Å": "N 2.12, N 2.13, N 2.18, N 2.54", "guest_moves_Å": 0.2, "film's_largest_move_Å": 1.2}, {"top_eV": 3.95, "neighbours_at_the_top_Å": "N 2.00, N 2.25, N 2.52, N 2.55, Si 2.57, Si 2.79", "next_site_eV": 2.86, "neighbours_there_Å": "N 2.06, N 2.19, N 2.25, N 2.72", "guest_moves_Å": 5.9, "film's_largest_move_Å": 1.6, "lesser_sites_passed": 1}, {"top_eV": 4.34, "neighbours_at_the_top_Å": "N 2.06, N 2.11, N 2.18", "next_site_eV": 1.02, "neighbours_there_Å": "N 2.02, N 2.06, N 2.31, N 2.31, N 2.64", "guest_moves_Å": 5.0, "film's_largest_move_Å": 1.6, "lesser_sites_passed": 3}, {"top_eV": 3.63, "top_is": "the highest point of a pull or a band, as no saddle converged", "neighbours_at_the_top_Å": "N 2.02, N 2.03, N 2.55, N 2.68", "next_site_eV": 2.49, "neighbours_there_Å": "N 2.04, N 2.22, N 2.39, N 2.45, N 2.56, N 2.63", "guest_moves_Å": 4.2, "film's_largest_move_Å": 2.1, "lesser_sites_passed": 2}], "film's_bonds_changed_at_the_end": {"broken": {"Si–N": 6, "Si–Si": 1}, "made": {"Si–N": 7, "Si–Si": 1}}, "lasting_change_in_the_film_eV": 0.41}}, "cell 3": {"search": "13 paths that a learned potential proposed, 399 pulls (77 of them drawing together atoms of the film that had lost a bond) and 7 bands met 96 sites and 50 converged saddles, in 12,085 force calls, of which the last 7,136 gained little or nothing.", "barrier_eV": {"r²SCAN": 5.33, "r²SCAN+rVV10": 5.35, "PBEsol": 4.82, "HSE06": 5.23, "DD-PBE0": 5.24}, "r²SCAN": {"lowest_site": {"film's_bonds_changed": {"broken": {"Si–N": 3}, "made": {"Si–N": 1, "Si–Si": 1}}, "neighbours_Å": "N 2.19, N 2.23, N 2.25, N 2.53", "cell's_moment_μB": 0, "lowest_empty_level": {"over_the_film's_valence_edge_eV": 2.82, "share_on_the_guest": 0.37}, "film's_strain_energy_eV": 4.18, "atoms_within_3.6_Å_of_the_guest_xyz": "N 1.53 -0.92 1.27; N -0.53 0.24 -2.15; N -2.17 -0.59 -0.09; N -0.66 0.36 2.41; Si 0.26 -1.17 2.34; Si -0.13 -1.45 -2.57; N 1.47 -1.67 -2.09; N -0.48 -2.59 1.63; Si 0.65 1.40 -2.75; Si -2.55 -2.06 -0.69; Si -3.28 0.63 -0.31; N -1.27 -2.49 -1.87; N 1.96 2.01 -1.97; Si 0.24 1.86 2.95; N -3.01 1.50 1.18; Si -2.47 0.56 2.51"}, "highest_top": {"distance_from_the_lowest_site_Å": 3.2, "film's_bonds_changed_since_then": "none", "neighbours_Å": "N 2.03, N 2.03, N 2.36, N 2.37, Si 2.56", "cell's_moment_μB": 0, "film's_strain_energy_eV": 5.96, "atoms_within_3.6_Å_of_the_guest_xyz": "N -1.01 0.73 1.60; N 0.34 0.91 -1.79; N 2.06 -1.11 0.33; N -0.07 -2.01 -1.25; Si 0.03 -0.63 -2.31; Si 0.90 -2.40 0.15; Si -0.54 -0.97 2.31; Si 0.14 2.21 1.34; N -0.25 -2.44 1.45; Si -0.72 2.18 -1.69; N 1.88 1.85 1.19; N -0.42 2.95 -0.11; Si 2.88 0.40 0.91; N 0.81 -0.36 3.08; N -2.37 1.72 -1.31; N -1.74 -0.57 -2.69; Si -2.70 1.17 1.96"}, "hops": [{"top_eV": 5.33, "neighbours_at_the_top_Å": "N 2.03, N 2.03, N 2.36, N 2.37, Si 2.56", "next_site_eV": 1.86, "neighbours_there_Å": "N 2.17, N 2.20, N 2.38, N 2.40", "guest_moves_Å": 7.3, "film's_largest_move_Å": 0.3, "lesser_sites_passed": 1}, {"top_eV": 2.63, "neighbours_at_the_top_Å": "N 2.11, N 2.21, N 2.47, N 2.49", "next_site_eV": 0.95, "neighbours_there_Å": "N 2.13, N 2.36, N 2.39, N 2.45", "guest_moves_Å": 0.4, "film's_largest_move_Å": 1.2}, {"top_eV": 3.56, "neighbours_at_the_top_Å": "N 2.04, N 2.14, N 2.49, Si 2.49, N 2.68", "next_site_eV": 2.16, "neighbours_there_Å": "N 1.98, N 2.22, N 2.35, N 2.55, N 2.62", "guest_moves_Å": 3.9, "film's_largest_move_Å": 0.3}, {"top_eV": 3.0, "neighbours_at_the_top_Å": "N 2.00, N 2.31, N 2.46, N 2.46, Si 2.59", "next_site_eV": 0.0, "neighbours_there_Å": "N 2.19, N 2.23, N 2.25, N 2.53", "guest_moves_Å": 2.4, "film's_largest_move_Å": 1.3, "lesser_sites_passed": 1}], "film's_bonds_changed_at_the_end": "none", "lasting_change_in_the_film_eV": 0.0}}, "cell 4": {"search": "9 paths that a learned potential proposed, 292 pulls (70 of them drawing together atoms of the film that had lost a bond) and 15 bands met 93 sites and 36 converged saddles, in 11,752 force calls, of which the last 7,415 gained little or nothing.", "barrier_eV": {"r²SCAN": 5.47, "r²SCAN+rVV10": 5.48, "PBEsol": 5.33, "HSE06": 5.49, "DD-PBE0": 5.49}, "r²SCAN": {"lowest_site": {"film's_bonds_changed": {"broken": {"Si–N": 2}, "made": {"Si–N": 1, "Si–Si": 1}}, "neighbours_Å": "N 2.16, N 2.16, N 2.37, N 2.38", "guest's_Bader_charge_e": 1.11, "cell's_moment_μB": 0, "film's_strain_energy_eV": 3.69, "atoms_within_3.6_Å_of_the_guest_xyz": "N 1.43 1.06 1.22; N -1.99 0.03 -0.86; N 1.62 0.89 -1.49; N 0.26 -2.20 0.86; Si 2.12 1.79 -0.08; N 1.24 -1.80 -2.06; Si -2.91 0.89 0.43; Si 0.95 0.92 2.80; Si 0.94 -2.90 -0.67; Si -2.12 -1.65 -1.64; N 0.45 -0.66 3.07; Si 2.41 -0.51 -2.05; N -2.46 0.48 2.08; Si 1.22 -2.00 2.35; Si -2.12 1.31 -2.24; Si -1.41 -2.64 1.52; N -0.63 2.14 -2.50; N -2.18 2.44 0.81; N -1.10 -3.04 -1.26; Si 1.11 2.44 -2.23; N 1.46 3.21 -0.68"}, "highest_top": {"distance_from_the_lowest_site_Å": 5.4, "film's_bonds_changed_since_then": {"broken": {"Si–N": 4}, "made": {"Si–N": 3, "Si–Si": 1}}, "neighbours_Å": "N 2.05, N 2.09, N 2.36, N 2.63, N 2.64", "guest's_Bader_charge_e": 1.16, "cell's_moment_μB": 0, "film's_strain_energy_eV": 7.73, "atoms_within_3.6_Å_of_the_guest_xyz": "N 0.36 2.02 0.00; N -0.55 -1.89 -0.69; N -1.50 -0.67 1.69; N 1.18 0.62 -2.27; N 0.96 0.76 2.34; Si -1.28 -2.21 0.86; Si 1.66 1.96 -1.27; Si 0.68 2.35 1.64; Si -0.38 -0.19 3.04; N -1.39 1.79 -2.12; Si -0.41 0.66 -3.03; Si 0.84 -2.82 -1.35; Si -0.57 3.00 -1.12; N -2.51 1.96 1.11; Si -1.27 -2.24 -2.25; Si -2.58 0.61 2.24; N -0.15 -2.91 1.92; N 1.76 -3.13 0.02; N -0.97 -0.98 -3.32"}, "hops": [{"top_eV": 3.03, "neighbours_at_the_top_Å": "N 2.17, N 2.17, N 2.20, N 2.40, N 2.53", "next_site_eV": 0.14, "neighbours_there_Å": "N 2.10, N 2.27, N 2.39, N 2.50, N 2.73", "guest_moves_Å": 6.4, "film's_largest_move_Å": 0.2}, {"top_eV": 2.01, "neighbours_at_the_top_Å": "N 2.34, N 2.38, N 2.40, N 2.66", "next_site_eV": 1.61, "neighbours_there_Å": "N 2.34, N 2.36, N 2.39, N 2.74", "guest_moves_Å": 4.5, "film's_largest_move_Å": 1.0, "lesser_sites_passed": 1}, {"top_eV": 2.05, "neighbours_at_the_top_Å": "N 2.52, N 2.68, N 2.72, Si 3.00, Si 3.01", "next_site_eV": 1.83, "neighbours_there_Å": "N 2.58, Si 2.86, Si 2.95", "guest_moves_Å": 0.5, "film's_largest_move_Å": 0.6}, {"top_eV": 4.5, "neighbours_at_the_top_Å": "N 2.13, N 2.21, N 2.47, N 2.66", "next_site_eV": 3.51, "neighbours_there_Å": "N 2.09, N 2.21, N 2.64, N 2.66", "guest_moves_Å": 1.1, "film's_largest_move_Å": 1.8, "lesser_sites_passed": 1}, {"top_eV": 5.47, "neighbours_at_the_top_Å": "N 2.05, N 2.09, N 2.36, N 2.63, N 2.64", "next_site_eV": 3.04, "neighbours_there_Å": "N 2.06, N 2.08, N 2.47, N 2.48, N 2.64, Si 2.70", "guest_moves_Å": 8.8, "film's_largest_move_Å": 0.2, "lesser_sites_passed": 2}, {"top_eV": 3.51, "top_is": "a site with next to no barrier beside it", "neighbours_at_the_top_Å": "N 2.09, N 2.21, N 2.64, N 2.66", "next_site_eV": 3.51, "neighbours_there_Å": "N 2.09, N 2.21, N 2.64, N 2.66", "guest_moves_Å": 2.1, "film's_largest_move_Å": 0.2}], "film's_bonds_changed_at_the_end": {"broken": {"Si–N": 4}, "made": {"Si–N": 3, "Si–Si": 1}}, "lasting_change_in_the_film_eV": 3.19}}}, "doubts": ["Some of these results are doubtful; see the notes after them."], "notes_on_the_results": {"doubts": ["At the lowest site in cell 1, the guest binds to or undoes a flaw of the cell's own (N with 4 bonds), which may hold some of the charge, and may be rarer in a real film.", "In cell 1 the guest leaves the film damaged, so a lower way probably exists, which may be a collective one.", "At the lowest site in cell 2, the guest binds to or undoes a flaw of the cell's own (N with 4 bonds, Si with 5 bonds), which may hold some of the charge, and may be rarer in a real film.", "At the lowest site in cell 3, the guest binds to or undoes a flaw of the cell's own (N with 2 bonds, N with 4 bonds), which may hold some of the charge, and may be rarer in a real film.", "At the lowest site in cell 4, the guest binds to or undoes a flaw of the cell's own (N with 2 bonds, N with 4 bonds), which may hold some of the charge, and may be rarer in a real film.", "In cell 4 the guest leaves the film damaged, so a lower way probably exists, which may be a collective one."]}, "run_times": ["further relaxations at one charge, in r²SCAN at the searches' cutoff, in our DFT code, 4 runs (113 atoms): 460 to 596 s each on 8 vCPUs (AMD EPYC).", "a stretch of the search for hops, in r²SCAN at the searches' cutoff, in our DFT code, 3 runs (113 atoms): 3,523 to 3,534 s each on 8 vCPUs (AMD EPYC).", "searches for saddles and their ends with a learned potential, and not DFT, 8 runs (113 atoms): 138 to 411 s each on one shared H100.", "saddles from proposed paths, in r²SCAN at the searches' cutoff, in our DFT code, 4 runs (113 atoms): 4,062 to 8,210 s each on 8 vCPUs (AMD EPYC, Intel Xeon).", "a stretch of the search for hops, in r²SCAN at the searches' cutoff, in our DFT code, 13 runs (113 atoms): 2,596 to 8,193 s each on 16 vCPUs (AMD EPYC, AMD EPYC 9755, Intel Xeon, Intel Xeon Platinum 8375C).", "bands that could complete a lower chain, in r²SCAN at the searches' cutoff, in our DFT code, 2 runs (113 atoms): 24 to 42 s each on one H100.", "single points in r²SCAN, with the search for lower states, in our DFT code, 15 runs (112 to 113 atoms): 41 to 815 s each on 8 vCPUs (AMD EPYC, AMD EPYC 9755, Intel Xeon).", "single points in r²SCAN, then r²SCAN+rVV10, then PBEsol, with the search for lower states, in our DFT code, 9 runs (113 atoms): 60 to 262 s each on 8 vCPUs (AMD EPYC, AMD EPYC 9755, Intel Xeon).", "single points in HSE06, then DD-PBE0, with the search for lower states, in our DFT code, 8 runs (113 atoms): 13 to 22 s each on one H100.", "relaxations of the film with the guest taken out, in r²SCAN at the searches' cutoff, in our DFT code, 4 runs (112 atoms): 189 to 1,481 s each on 4 vCPUs (Intel Xeon).", "single points in HSE06, then DD-PBE0, with the search for lower states, in our DFT code (113 atoms): 134 s on 16 vCPUs (Intel Xeon)."]}